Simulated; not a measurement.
{"formula": "Ti2AlC", "space_group": "P6_3/mmc", "property": "relaxed structure and ground state", "method": {"name": "vdW-DF-cx", "program": "VASP 6.6.1", "in_general": "The crystal is relaxed with density functional theory in VASP, a plane-wave PAW code, using vdW-DF-cx, a nonlocal van der Waals functional, with spin. DFT starts from a learned potential's guess (PET-MAD or PET-OMat) where that lies near the starting structure, and from the starting structure too where the guess goes far. A few collinear magnetic orders are tried wherever a moment survives, and the relaxation keeps the starting symmetry unless such an order lowers it. All this is at 0 K, for perfectly ordered crystals, without zero-point energy, spin–orbit coupling or a Hubbard U. VASP gives the energies, forces and stresses, and our own optimiser moves the atoms and the cell, with the stress corrected for the finite cutoff."}, "values": {"volume_Å3_per_atom": 13.71, "density_g_per_cm3": 4.08, "formation_energy_eV_per_atom": -0.77, "band_gap_eV": 0.0, "magnetic_order": "none"}, "structure": {"cell": {"a": 3.045, "c": 13.657}, "sites": [["Ti", "4f", "1/3", "2/3", 0.5836], ["Al", "2c", "1/3", "2/3", 0.25], ["C", "2a", 0, 0, 0]], "relaxed_in": "vdW-DF-cx", "starting_structure": "a calculated one from the Materials Project", "before_relaxation": {"space_group": "P6_3/mmc", "cell": {"a": 3.057, "c": 13.686}, "sites": [["Ti", "4f", "1/3", "2/3", 0.584], ["Al", "2c", "1/3", "2/3", 0.25], ["C", "2a", 0, 0, 0]]}}, "notes_on_the_results": {"notes": ["Relaxed Ti₂AlC: space group P6_3/mmc, 8 atoms in the primitive cell, 13.71 Å³ per atom, 4.08 g/cm³", "Neighbours: Ti has 3 C at 2.10 Å, 3 Al at 2.87 Å and 9 Ti (3 at 2.88 and 6 at 3.05 Å). Al has 6 Ti at 2.87 Å and 6 Al at 3.05 Å [anticuboctahedron]. C has 6 Ti at 2.10 Å [CTi₆ octahedron, angles 87 to 93°].", "Formation energy: −0.770 eV per atom, from ω-Ti (space group P6/mmm; vdW-DF-cx puts this form 14 meV per atom lower than hcp Ti), fcc Al (space group Fm-3m) and graphite (space group P6_3/mmc).", "Magnetism: no moments. No lower state came from starting with parallel spins.", "Band gap (vdW-DF-cx): none, so it is a metal. The density of states at the Fermi level, averaged over about 0.1 eV, is 0.33 per eV per atom."]}, "run_times": {"this_calculation": ["VASP, vdW-DF-cx single point, 4 runs (8 atoms): from 30 s (363 k-points, light settings) to 78 s (363 k-points, spin-polarised, light settings) on 16 vCPUs, summing to 3.5 min.", "The learned potential PET-OMat, finite-difference Hessian to precondition DFT's relaxation (8 atoms): 6 s on 4 vCPUs (AMD EPYC).", "VASP, vdW-DF-cx relaxation (8 atoms, 300 k-points, 4 steps): 2.9 min on 16 vCPUs (AMD EPYC).", "VASP, vdW-DF-cx single point with band energies (8 atoms, 507 k-points, bands at 114 k-points): 2.0 min on 16 vCPUs (AMD EPYC).", "Together these used 2.3 vCPU-hours."]}}